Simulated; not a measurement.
{"formula": "C13H15N3O2S", "space_group": "P-1", "property": "orbital make-up of the electronic states", "method": {"name": "r²SCAN+rVV10, with Löwdin's projections of the states", "program": "our DFT code", "known_error": "In our tests on 61 crystals, our DFT code and VASP agreed within 0.05 eV on a centre and 1 point on a share nine times in ten, but another choice of orbitals often changes a share by 10 to 60% of itself, and typically moves a centre by 0.1 eV, or by 0.3 for an early metal's d and 0.7 for a metal's p."}, "notes": ["Our DFT code projects the states on free atoms' orbitals, made orthogonal by Löwdin's method, and our own script averages over energy, so counts and shares are approximate.", "A shell's centre is the mean energy of the middle 80% of its filled states, over all its element's atoms, and its marks are the means around their 10% and 90% points. Its count includes its share of the bonds, so a formally empty shell has one too.", "Energies are from the valence-band top, and states are counted down to −12 eV. A shell may have gaps between its marks, so its centre is a mean and needn't be a level. Weight in a distant band can pull a mark far out, and the centre too.", "The shares of the highest filled and the lowest empty state are means over any states that are degenerate with them. Those within 0.3 eV can differ, since a flatter band nearby can outweigh that state.", "The rest of the states lies in shells that aren't named, such as most elements' outer s, or in no orbital, as between the atoms.", "The remaining notes are on the crystal's structure and ground state.", "In a crystal of molecules, the gap in r²SCAN+rVV10 was typically 35 to 45% narrower than by G₀W₀ in our tests."], "caution": "Some of these results are doubtful; see the notes after them.", "structure": {"cell": {"a": 5.724, "b": 8.92, "c": 12.37, "alpha": 92.4, "beta": 94.03, "gamma": 89.85}, "sites": [["C", "2i", 0.037, 0.3895, 0.2346], ["C", "2i", 0.061, 0.7658, 0.9277], ["C", "2i", 0.0718, 0.76, 0.2658], ["C", "2i", 0.0847, 0.9313, 0.2836], ["C", "2i", 0.1125, 0.71, 0.8247], ["C", "2i", 0.1477, 0.2791, 0.0309], ["C", "2i", 0.2142, 0.6519, 0.4431], ["C", "2i", 0.2314, 0.8675, 0.9921], ["C", "2i", 0.2402, 0.4357, 0.1904], ["C", "2i", 0.2972, 0.3805, 0.0886], ["C", "2i", 0.3085, 0.7793, 0.5214], ["C", "2i", 0.3124, 0.9909, 0.2638], ["C", "2i", 0.4464, 0.1897, 0.4896], ["H", "2i", -0.0093, 0.4335, 0.3132], ["H", "2i", 0.0505, 0.0177, 0.77], ["H", "2i", 0.0262, 0.6423, 0.4518], ["H", "2i", 0.0442, 0.9658, 0.366], ["H", "2i", 0.1018, 0.2765, 0.7149], ["H", "2i", 0.09, 0.7305, 0.1804], ["H", "2i", 0.1442, 0.944, 0.0473], ["H", "2i", 0.1951, 0.2359, 0.9521], ["H", "2i", 0.2108, 0.8831, 0.5091], ["H", "2i", 0.2728, 0.7453, 0.7916], ["H", "2i", 0.2884, 0.7485, 0.6048], ["H", "2i", 0.2997, 0.5476, 0.4655], ["H", "2i", 0.332, 0.9331, 0.9391], ["H", "2i", 0.3568, 0.8023, 0.0418], ["H", "2i", 0.4566, 0.4163, 0.0552], ["O", "2i", 0.424, 0.5027, 0.6567], ["O", "2i", 0.4699, 0.3454, 0.8175], ["N", "2i", 0.2522, 0.1636, 0.5007], ["N", "2i", 0.2517, 0.6792, 0.3298], ["N", "2i", 0.4967, 0.0343, 0.2491], ["S", "2i", 0.4251, 0.569, 0.2625]], "relaxed_in": "r²SCAN+rVV10", "starting_structure": "a measured one from the Crystallography Open Database"}, "values": {"filled_shells": {"C 2p": {"electrons_per_atom": 2.9, "centre_eV": -4.45, "lower_mark_eV": -8.6, "upper_mark_eV": -1.1}, "H 1s": {"electrons_per_atom": 0.7, "centre_eV": -5.04, "lower_mark_eV": -9.7, "upper_mark_eV": -2.2}, "O 2p": {"electrons_per_atom": 4.8, "centre_eV": -3.11, "lower_mark_eV": -6.6, "upper_mark_eV": -1.5}, "N 2p": {"electrons_per_atom": 3.6, "centre_eV": -3.02, "lower_mark_eV": -7.8, "upper_mark_eV": -1.0}, "S 3p": {"electrons_per_atom": 1.6, "centre_eV": -6.9, "lower_mark_eV": -10.4, "upper_mark_eV": -3.6}}, "shares_within_0.3_eV_of_the_valence_band_top_percent": {"C 2p": 60, "N 2p": 22, "O 2p": 9, "H 1s": 6, "the rest": 2}, "shares_within_0.3_eV_of_the_conduction_band_bottom_percent": {"C 2p": 80, "S 3p": 4, "O 2p": 4, "H 1s": 4, "N 2p": 1, "the rest": 8}, "shares_of_the_highest_filled_state_percent": {"C 2p": 65, "N 2p": 18, "O 2p": 9, "H 1s": 6, "the rest": 2}, "shares_of_the_lowest_empty_state_percent": {"C 2p": 76, "S 3p": 5, "H 1s": 5, "O 2p": 5, "N 2p": 1, "the rest": 8}}, "ground_state": {"method": "r²SCAN+rVV10", "program": "our DFT code", "energy_above_hull_meV_per_atom": 246, "magnetic_order": "none"}, "notes_on_the_results": {"notes": ["What a shell has below the lowest energy that is counted, as in the 2s bands of N, O and F, is left out, so its count can be short. That limit may run through a band here, so the marks and centres of S 3p may depend on it.", "The remaining notes are on the crystal's structure and ground state.", "Its volume ends 7% smaller than in the measured structure from which it began. The calculation leaves out thermal and zero-point expansion."]}, "run_times": {"this_property": ["Our DFT code, r²SCAN+rVV10 single point with density of states (68 atoms, 45 k-points, 350-point k-mesh for the density of states): 4.7 min on 16 vCPUs (AMD EPYC)."]}}